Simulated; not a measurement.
{"formula": "C2H6O2", "space_group": "P2_12_12_1", "property": "effective masses", "method": {"name": "r²SCAN+rVV10 without spin–orbit coupling or phonons, as the bare bands' conductivity masses, averaged over each edge's carriers at 300 K", "program": "The DFT code and BoltzTraP2 26.3.1"}, "notes": ["A carrier's mass is the harmonic mean over directions.", "The distance to the next band is the least at one k-point, among the states within 0.1 eV of the edge.", "Coordinates of k are in the reciprocal axes of the conventional cell.", "The remaining notes are on the crystal's structure and ground state.", "In a crystal of molecules, the gap in r²SCAN+rVV10 was typically 35 to 45% narrower than by G₀W₀ in our tests."], "caution": "Some of these results are doubtful; see the notes after them.", "values": {"electron_mass_mₑ": 1.5, "electron_masses_by_direction_mₑ": {"along c": 1.1, "along a": 1.6, "along b": 2.1}, "electron_density_of_states_mass_mₑ": 1.5, "effective_density_of_conduction_states_at_300_K_per_cm3": 4.8e+19, "conduction_bottom_at": "Γ", "distance_to_the_next_conduction_band_eV": 0.64, "hole_mass_mₑ": 8.5, "hole_masses_by_direction_mₑ": {"along a": 4.6, "along b": 14, "along c": 16}, "hole_density_of_states_mass_mₑ": 12, "effective_density_of_valence_states_at_300_K_per_cm3": 1e+21, "valence_top_at": "near k = (0.36, 0, 0)", "distance_to_the_next_valence_band_eV": 0.0}, "structure": {"cell": {"a": 4.803, "b": 6.724, "c": 9.124}, "sites": [["C", "4a", 0.0257, -0.0099, 0.3712], ["C", "4a", 0.1009, 0.9786, 0.5315], ["H", "4a", 0.0122, 0.8437, 0.5798], ["H", "4a", 0.0934, 0.6014, 0.8026], ["H", "4a", 0.1069, 0.8591, 0.3144], ["H", "4a", 0.122, 0.1219, 0.3224], ["H", "4a", 0.1612, 0.3726, 0.6228], ["H", "4a", 0.1717, 0.0289, 0.0421], ["O", "4a", 0.0054, 0.649, 0.894], ["O", "4a", 0.2318, 0.5056, 0.6502]], "relaxed_in": "r²SCAN+rVV10", "starting_structure": "a measured one from the Crystallography Open Database"}, "ground_state": {"method": "r²SCAN+rVV10", "program": "dft", "energy_above_hull_meV_per_atom": 157, "magnetic_order": "none"}, "notes_on_the_results": {"notes": ["A check of the slopes at some points suggests that the interpolation makes the holes about 9% too light.", "The remaining notes are on the crystal's structure and ground state.", "Its volume ends 8% smaller than in the measured structure from which it began. The calculation leaves out thermal and zero-point expansion."], "on_the_method": {"known_error": "We have no test on crystals of molecules or on bands as narrow as its holes', whose masses depend strongly on the functional, and whose real carriers often hop as small polarons."}}, "run_times": {"this_property": ["r²SCAN+rVV10 single point with band energies, 5 runs (40 atoms, 36 k-points): from 7 s (bands at 45 k-points) to 25 s (bands at 320 k-points) on 16 vCPUs (AMD EPYC), summing to 87 s.", "BoltzTraP2, band interpolation and Boltzmann transport (40 atoms, 7 bands, 486 irreducible k-points): 5 s on 4 vCPUs (AMD EPYC).", "Together these used 24 vCPU-minutes."]}}